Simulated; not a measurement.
{"formula": "VSe2F5", "space_group": "P-1", "property": "band gap and magnetic moments under pressure", "method": {"name": "r²SCAN+U+rVV10 (U = 1 eV on V), from cells of slightly less and more volume with the shape and atoms relaxed, at 0 K", "program": "dft", "known_error": "In our tests of r²SCAN on nine mostly stiff crystals without moments, the gap's dE/d ln V was on average 1.0 eV from the measured one and its dE/dP 7 meV per GPa, though a soft crystal's error per GPa can be many times that, and those tests say nothing of a magnet's slopes."}, "notes": ["Its molecules, chains or layers are only weakly bound to one another, so the modulus, and any slope per GPa, is rough.", "The remaining notes are on the crystal's structure and ground state.", "The crystal's structure is within 0.1 Å of space group C2/m.", "In our tests on five chlorides and bromides, the gap in r²SCAN with a U was up to 1.5 eV too narrow. We have tested no fluoride, whose gap may be several eV too narrow.", "r²SCAN+U+rVV10 can choose the wrong magnetic order, or give one to a crystal that really has none.", "A U can give moments to a compound with one d electron that really has none, as it does the metal SrVO₃, and VO₂, whose ions really pair."], "caution": "Some of these results are doubtful; see the notes after them.", "structure": {"cell": {"a": 3.729, "b": 5.662, "c": 6.331, "alpha": 91.44, "beta": 90.23, "gamma": 109.06}, "sites": [["V", "1a", 0, 0, 0], ["Se", "2i", 0.318, 0.6338, 0.5438], ["F", "1d", 0.5, 0, 0], ["F", "2i", 0.1595, 0.3214, 0.954], ["F", "2i", 0.0345, 0.0676, 0.293]], "relaxed_in": "r²SCAN+U+rVV10 (U = 1 eV on V)", "starting_structure": "a calculated one from the Alexandria database"}, "values": {"gap_slope_with_pressure_meV_per_GPa": null, "gap_slope_with_log_volume_eV": null, "least_direct_gap_slope_with_log_volume_eV": null, "log_moment_slope_with_log_volume": null, "hydrostatic_bulk_modulus_GPa": 23.3}, "ground_state": {"method": "r²SCAN+U+rVV10", "program": "dft", "energy_above_hull_meV_per_atom": 81, "band_gap_eV": 0.2, "magnetic_order": "antiferromagnetic"}, "notes_on_the_results": {"notes": ["With 1% less and more volume (steps of 0.01 in ln V), and the shape and atoms relaxed, in the same magnetic order, the pressure changes by +0.25 and −0.22 GPa, which is a bulk modulus of 23.3 GPa. Each 1% of volume changes a by 0.06%, b by 0.64% and c by 0.21%, and the angles too.", "The r²SCAN+U+rVV10 gap falls under 0.05 eV, which counts as none, when squeezed and once the atoms are relaxed more tightly and when stretched, so no slope is given. From the squeezed cell to the stretched one, the conduction bands begin −0.094, −0.093 and −0.100 eV above the top of the valence bands.", "The integral of the spin density's size, which is 0.18 μB per atom, changes by −20.39% when squeezed and by +0.38% when stretched. Those make no single slope, as where the spin state changes. The squeezed side alone gives a d ln m/d ln V of 20.39 and the stretched side 0.38, and neither counts as a result.", "The remaining notes are on the crystal's structure and ground state.", "The crystal's relaxation moved far from the starting structure."]}, "run_times": {"this_property": ["r²SCAN+U+rVV10 relaxation in a fixed cell, 11 runs (16 atoms, 175 k-points, spin-polarised): from 22 s (1 step) to 91 s (6 steps) on 16 vCPUs (AMD EPYC), summing to 9.4 min.", "r²SCAN+U+rVV10 single point with band energies, 3 runs (16 atoms, 175 k-points, spin-polarised): from 33 s (bands at 246 k-points) to 43 s (bands at 296 k-points) on 16 vCPUs (AMD EPYC), summing to 1.9 min.", "Together these used 3.0 vCPU-hours."]}}